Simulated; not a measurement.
{"formula": "PuBr2", "space_group": "P-3m1", "property": "band gap", "method": {"name": "HSE06, without phonons or spin–orbit coupling", "program": "dft"}, "notes": ["HSE06 exaggerates a metal's splitting of the spins, and can make a half-metal of one that really has no such gap, or no moments.", "The calculation keeps the crystal's symmetry, so it could miss a gap that needs orbitals or charges to order, or atoms to pair.", "The remaining notes are on the crystal's structure and ground state.", "A partly filled 5f shell has several states in r²SCAN, and a calculation can end in one that is up to 0.1 eV per atom above the lowest, with another gap and another ranking of the magnetic orders. In our tests, r²SCAN's volumes for metals with moments on plutonium ran from 6% too small to 10% too large. In our tests, r²SCAN put plutonium's dihalides, Pu₂Cl₅ and Pu₂Br₅ 50 to 150 meV per atom below mixtures of the metal and the trihalide. That is doubtful, since a study of the phase diagram of Pu and PuCl₃ found no lower chloride (Los Alamos report LADC-5728).", "The ground state's moments on plutonium are the spins alone, without the orbital moments that spin–orbit coupling brings. The real moments on plutonium, and their order, may be quite different, and in many such metals they vanish.", "DFT can miss strong correlation in the 5f bands of plutonium, so the real states at the Fermi level may be quite different.", "Without a U, r²SCAN+rVV10 can turn an insulating oxide or halide with moments into a metal.", "r²SCAN+rVV10 can give a metal moments that are too large, or that the real one lacks, and can choose the wrong order."], "caution": "Some of these results are doubtful; see the notes after them.", "structure": {"cell": {"a": 3.907, "c": 6.898}, "sites": [["Pu", "1a", 0, 0, 0], ["Br", "2d", "1/3", "2/3", 0.2762]], "relaxed_in": "r²SCAN+rVV10", "starting_structure": "a calculated one from the Alexandria database"}, "values": {"band_gap_eV": 0.0, "gap_of_one_spin_eV": 5.12}, "ground_state": {"method": "r²SCAN+rVV10", "program": "dft", "energy_above_hull_meV_per_atom": 37, "band_gap_eV": 0.0, "band_gap_with_spin_orbit_eV": 0.0, "magnetic_order": "ferromagnetic", "kind_of_order_is_decided_in_this_method": false}, "notes_on_the_results": {"notes": ["It is a half-metal in HSE06: the minority spin has a gap of 5.12 eV, with the Fermi level about 4.0 eV above the gap's lower edge.", "HSE06's state is the lower of two that were found with the d or f orbitals filled differently, by 20 meV per atom.", "In r²SCAN+rVV10 it is a half-metal too.", "The remaining notes are on the crystal's structure and ground state.", "The magnetic order is undecided, since the lowest states are too close to rank with confidence.", "Spin–orbit coupling takes the ground state's density of states at the Fermi level from 0.41 to 0.17 per eV per atom."], "on_the_method": {"known_error": "In our tests HSE06 and r²SCAN disagreed on which magnets are half-metals, as on Co₂MnSi and Co₂FeSi, and we have no test of one spin's gap against measurement."}}, "run_times": {"this_property": ["HSE06 single point with band energies, 3 runs (3 atoms, 196 k-points, bands at 7 k-points, spin-polarised): 3.6 to 4.5 min each on 16 vCPUs (Intel Xeon), summing to 12 min.", "PBEsol+U single point, 3 runs (3 atoms, 36 k-points, spin-polarised): 3 s each on 4 vCPUs (Intel Xeon), summing to 9 s.", "PBEsol+U search for the lowest filling of the orbitals (3 atoms, 36 k-points, spin-polarised, light settings): 14 s on 4 vCPUs (Intel Xeon).", "HSE06 single point with band energies, with its SCF unconverged, 2 runs (3 atoms, 196 k-points, bands at 7 k-points, spin-polarised): 37 to 55 s each on 16 vCPUs (Intel Xeon).", "Together these used 3.8 vCPU-hours."]}}